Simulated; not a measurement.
{"material": "amorphous SiO₂/largely crystalline HfO₂ with an oxide layer of 50% La and 50% U", "family": "dipole layers between amorphous silica and largely crystalline hafnia", "design": {"dopant": "U", "codopant": "La", "share": 50}, "added_cations_1e14_per_cm2": {"La": 3.63, "U": 3.63}, "method": "Learned potentials made this structure. NEP89 quenched the two films, and PET-MAD relaxed them, and then, with every mass set to 25 u, melted the middle of the stack at 5000 K, held it at 3200 K for 4.5 ps, cooled it to 1400 K in 9 ps and then to 100 K, and relaxed it. r²SCAN at 500 eV (PAW, Γ point, dipole correction) then relaxed it for up to 12 steps, towards 0.12 eV/Å. Atoms tagged 0 stayed where the potentials put them, and those tagged 2 moved as one body. The undoped stacks' and crystalline oxides' values were calculated beforehand in the DFT code, with the same PAW files. A threshold shift is the vacuum step of a blank, which is the same stack with a layer of HfO₂, less this stack's.", "check_against_measurements": "This method missed its check: for six elements, differences between mean shifts were 0.32 V off, where 0.25 was allowed and predicting no change gives 0.44. That supports a large change's direction, and not its size. The other quantities are unchecked. No measured shift was compared for U.", "limits": "There is no silicon channel, gate metal or fixed charge, and the layer was put at the interface by hand. The potentials have no explicit long-range electrostatics. PET-MAD's energies favour large dipoles more than r²SCAN's do, so it probably exaggerates differences between layers. The slab's free faces can set its gap. The melt's height is fixed by an assumed volume for each oxide, which the added thickness mostly repeats.", "note": "This is one small glass. Its step scatters from glass to glass by 0.6 to 1.2 V, depending on the layer, so only the mean of many is a prediction. A state's shares are as the DFT code divides it among the atoms, and another division would give other shares.", "zero_of_the_shifts": "The blank only adds HfO₂ to HfO₂, which should shift nothing, yet its vacuum step lies 0.26 ± 0.05 V from that of the stack with no layer, for an unknown cause. So the zero of these shifts is unsure by about that much, and those from the blank were mostly more negative than the measured ones.", "threshold_shift_of_all_cells_V": {"mean": -0.339, "standard_error": 0.064, "cells": 125, "mean_from_the_stack_with_no_layer": -0.081}, "r2SCAN": {"vacuum_step_hafnia_less_silica_eV": -0.675, "slab_gap_eV": 1.428, "highest_filled_state_shares": {"O": 0.95, "Si": 0.0, "Hf": 0.05, "La": 0.0, "U": 0.0}, "lowest_empty_state_shares": {"O": 0.09, "Si": 0.0, "Hf": 0.0, "La": 0.0, "U": 0.91}, "threshold_shift_V": -0.743, "largest_force_left_eV_per_angstrom": 0.602, "dopants": {"La": {"effective_coordination_number": 5.67, "oxygen_bond_angstrom": 2.446, "share_of_its_oxygens_on_Si": 0.5, "share_of_its_oxygens_on_Hf": 0.3}, "U": {"effective_coordination_number": 4.19, "oxygen_bond_angstrom": 2.007, "share_of_its_oxygens_on_Si": 0.26, "share_of_its_oxygens_on_Hf": 0.32}}, "Si_O_Si_bridges": 43, "oxygens_on_one_Si": 10, "O_O_bonds": 0}, "structure_from_the_learned_potentials": {"cell_angstrom": [10.5, 10.5, 30.0], "elements": "O O O O O O Si O O O O O Si Si O O Si O O Si O O Si Si O O O Si O Si Si O O O O O Si O O O Si O O Si Si Si O Si Si Si Si Si O O Si Si O O O O O Si O O Si O O O O O O O Hf O Hf Hf O Hf Hf Hf O Hf O O O O O O O Hf Hf O Hf Hf O O O O Hf O O O Hf O O O O Hf O O O O O Hf O O O Hf Hf Hf O Hf O O O Hf Hf O O O O O O O O O O Hf Hf O O O Hf O O La O La O O O O O O O O U O O O La O U La O O U O U O", "tags": "11011101000011110100001111110101011001101010001011111001111110011000000121112121222212212121211121221121211211122111211112222122112212222121112211111111111111111111111111", "positions_angstrom": [[8.354, 1.16, 17.302], [2.174, 10.12, 14.88], [5.738, 10.232, 6.239], [1.173, 8.683, 11.922], [3.495, 0.773, 13.013], [4.849, 4.362, 16.786], [6.43, 6.566, 7.467], [10.102, 3.164, 10.952], [1.25, 0.537, 7.352], [0.655, 1.933, 5.231], [3.642, 8.702, 6.677], [6.142, 5.999, 8.989], [3.068, 2.328, 13.283], [4.986, 6.598, 9.939], [10.077, 1.253, 8.967], [3.535, 8.437, 13.662], [0.728, 7.141, 7.868], [2.263, 1.667, 9.453], [9.621, 7.134, 5.321], [8.644, 1.46, 8.206], [10.139, 5.967, 7.625], [3.02, 0.403, 5.559], [3.465, 4.764, 11.737], [8.659, 9.782, 11.287], [4.402, 10.287, 10.483], [8.978, 0.854, 11.5], [5.543, 9.713, 12.734], [0.759, 3.712, 11.949], [0.461, 9.756, 5.126], [4.199, 9.975, 13.73], [0.999, 1.764, 8.388], [4.375, 5.235, 10.51], [2.16, 6.698, 7.215], [0.914, 7.361, 9.467], [7.739, 2.964, 12.196], [4.944, 6.432, 6.752], [1.363, 0.512, 5.735], [7.97, 2.334, 9.474], [7.132, 9.659, 10.701], [7.773, 0.113, 7.98], [3.179, 0.247, 9.472], [8.379, 9.39, 5.809], [7.283, 1.26, 14.367], [7.14, 9.61, 6.866], [4.124, 10.233, 6.616], [3.674, 7.267, 7.388], [3.66, 5.959, 12.798], [10.28, 2.947, 6.216], [9.976, 4.504, 14.434], [5.591, 9.37, 11.142], [0.837, 8.732, 10.335], [8.674, 2.356, 10.979], [1.492, 2.496, 12.79], [0.056, 8.493, 7.272], [9.87, 8.713, 5.82], [4.115, 6.933, 14.008], [9.767, 9.201, 10.246], [6.523, 1.868, 19.106], [8.971, 5.637, 14.915], [0.674, 4.193, 15.477], [8.832, 9.107, 12.759], [9.252, 5.818, 6.269], [8.962, 2.128, 6.754], [5.401, 7.753, 10.996], [7.683, 2.731, 13.831], [9.746, 4.379, 5.625], [3.961, 7.389, 8.983], [6.796, 8.162, 7.53], [7.65, 5.815, 6.674], [4.055, 0.388, 8.11], [0.745, 3.134, 7.532], [1.994, 9.662, 9.657], [5.02, 6.667, 23.344], [8.49, 1.689, 21.021], [4.984, 0.46, 19.554], [8.468, 5.672, 19.548], [5.019, 2.783, 24.817], [6.768, 8.388, 20.697], [3.269, 4.079, 24.447], [1.475, 0.494, 19.58], [1.52, 2.784, 24.819], [6.771, 9.33, 24.445], [10.27, 0.3, 23.059], [6.769, 2.83, 22.863], [4.95, 10.287, 15.111], [5.022, 8.036, 24.815], [5.019, 10.476, 24.869], [5.017, 6.912, 21.225], [3.268, 2.829, 22.862], [1.555, 5.682, 19.528], [3.27, 9.33, 24.445], [8.492, 9.48, 20.936], [6.767, 4.08, 24.447], [10.264, 3.127, 20.725], [4.969, 9.43, 20.947], [1.546, 4.21, 21.004], [3.27, 0.302, 23.055], [1.745, 0.462, 17.382], [8.518, 6.666, 23.345], [10.273, 8.08, 22.858], [10.209, 9.888, 19.172], [6.758, 9.839, 19.189], [10.27, 9.327, 24.446], [1.412, 1.699, 21.237], [3.271, 5.552, 23.058], [10.211, 7.154, 19.117], [5.076, 1.702, 21.24], [1.519, 6.666, 23.343], [10.404, 1.897, 19.082], [2.117, 3.025, 17.251], [3.317, 6.102, 15.239], [8.52, 8.035, 24.816], [8.519, 10.476, 24.874], [6.743, 3.096, 20.709], [8.471, 4.203, 21.001], [3.326, 6.973, 19.27], [10.27, 2.827, 22.865], [8.455, 0.494, 19.314], [10.212, 8.432, 20.714], [3.266, 3.127, 20.776], [8.734, 5.739, 17.453], [5.021, 1.416, 23.344], [3.271, 8.079, 22.86], [1.519, 5.225, 24.87], [5.019, 5.226, 24.872], [5.014, 5.7, 19.594], [1.52, 1.416, 23.347], [8.521, 2.785, 24.82], [9.941, 10.44, 14.935], [10.265, 4.621, 19.329], [8.516, 5.225, 24.873], [6.768, 5.552, 23.057], [1.486, 6.945, 21.162], [6.773, 8.08, 22.859], [1.519, 8.034, 24.814], [6.772, 0.304, 23.057], [1.52, 10.475, 24.872], [3.237, 8.31, 20.749], [10.269, 4.08, 24.449], [3.284, 4.526, 19.181], [5.022, 4.239, 21.009], [8.53, 6.953, 21.168], [8.522, 1.417, 23.348], [10.267, 5.552, 23.059], [5.683, 7.072, 14.381], [7.344, 9.484, 14.594], [6.74, 3.719, 14.706], [6.826, 5.73, 15.91], [6.746, 4.531, 19.144], [1.02, 8.439, 16.757], [3.179, 9.658, 19.119], [6.694, 7.008, 19.213], [0.044, 4.758, 12.949], [3.232, 1.668, 19.456], [1.932, 4.561, 11.219], [4.682, 0.558, 17.515], [3.094, 9.661, 16.87], [8.578, 8.077, 16.202], [3.29, 2.832, 14.793], [1.386, 5.864, 17.432], [6.099, 2.003, 16.574], [0.376, 7.456, 14.456], [2.812, 4.433, 16.301], [10.394, 1.881, 16.538], [4.181, 8.234, 16.756], [1.497, 9.476, 20.971], [10.18, 7.041, 16.8], [3.935, 3.316, 12.302], [0.555, 9.25, 13.879], [9.224, 3.011, 14.416]]}, "structure_after_r2SCAN": {"cell_angstrom": [10.5, 10.5, 30.0], "elements": "O O O O O O Si O O O O O Si Si O O Si O O Si O O Si Si O O O Si O Si Si O O O O O Si O O O Si O O Si Si Si O Si Si Si Si Si O O Si Si O O O O O Si O O Si O O O O O O O Hf O Hf Hf O Hf Hf Hf O Hf O O O O O O O Hf Hf O Hf Hf O O O O Hf O O O Hf O O O O Hf O O O O O Hf O O O Hf Hf Hf O Hf O O O Hf Hf O O O O O O O O O O Hf Hf O O O Hf O O La O La O O O O O O O O U O O O La O U La O O U O U O", "tags": "11011101000011110100001111110101011001101010001011111001111110011000000121112121222212212121211121221121211211122111211112222122112212222121112211111111111111111111111111", "positions_angstrom": [[7.615, 1.04, 17.112], [1.487, 10.494, 14.614], [5.738, 10.232, 6.239], [0.976, 8.743, 11.947], [3.348, 0.822, 12.98], [4.401, 4.306, 16.743], [6.43, 6.566, 7.467], [9.945, 3.263, 10.919], [1.25, 0.537, 7.352], [0.655, 1.933, 5.231], [3.642, 8.702, 6.677], [6.142, 5.999, 8.989], [2.878, 2.37, 13.28], [4.973, 6.585, 9.942], [10.073, 1.271, 8.972], [3.142, 8.565, 13.879], [0.728, 7.141, 7.868], [2.26, 1.684, 9.442], [9.621, 7.134, 5.321], [8.644, 1.46, 8.206], [10.139, 5.967, 7.625], [3.02, 0.403, 5.559], [3.286, 4.882, 11.765], [8.552, 9.87, 11.243], [4.309, 10.273, 10.485], [8.865, 0.947, 11.446], [5.314, 9.595, 12.73], [0.591, 3.798, 11.923], [0.461, 9.756, 5.126], [4.024, 10.005, 13.673], [0.999, 1.764, 8.388], [4.304, 5.283, 10.59], [2.16, 6.698, 7.215], [0.856, 7.401, 9.47], [7.487, 3.04, 12.034], [4.944, 6.432, 6.752], [1.363, 0.512, 5.735], [7.914, 2.376, 9.384], [7.001, 9.774, 10.693], [7.773, 0.113, 7.98], [3.122, 0.241, 9.451], [8.379, 9.39, 5.809], [6.86, 1.311, 14.13], [7.14, 9.61, 6.866], [4.124, 10.233, 6.616], [3.674, 7.267, 7.388], [3.355, 6.146, 12.772], [10.28, 2.947, 6.216], [9.714, 4.402, 14.386], [5.499, 9.366, 11.117], [0.728, 8.775, 10.349], [8.533, 2.432, 10.912], [1.329, 2.584, 12.757], [0.056, 8.493, 7.272], [9.87, 8.713, 5.82], [3.706, 6.986, 14.11], [9.655, 9.261, 10.207], [5.844, 1.884, 19.014], [8.761, 5.473, 15.095], [0.431, 3.97, 15.345], [8.638, 9.206, 12.704], [9.252, 5.818, 6.269], [8.962, 2.128, 6.754], [5.413, 7.747, 10.974], [7.33, 2.768, 13.649], [9.746, 4.379, 5.625], [3.961, 7.389, 8.983], [6.796, 8.162, 7.53], [7.65, 5.815, 6.674], [4.055, 0.388, 8.11], [0.745, 3.134, 7.532], [1.91, 9.692, 9.666], [4.249, 6.751, 23.238], [7.752, 1.755, 20.915], [4.262, 0.529, 19.463], [7.667, 5.698, 19.483], [4.248, 2.867, 24.711], [6.007, 8.459, 20.593], [2.499, 4.163, 24.341], [0.729, 0.539, 19.469], [0.749, 2.868, 24.713], [6.0, 9.414, 24.339], [9.499, 0.385, 22.953], [5.999, 2.914, 22.757], [4.673, 10.34, 15.092], [4.252, 8.12, 24.709], [4.249, 10.56, 24.763], [4.245, 6.996, 21.114], [2.497, 2.913, 22.756], [0.809, 5.746, 19.457], [2.499, 9.414, 24.339], [7.738, 9.556, 20.802], [5.997, 4.164, 24.341], [9.504, 3.173, 20.616], [4.22, 9.518, 20.863], [0.831, 4.285, 20.879], [2.499, 0.386, 22.949], [1.022, 0.369, 17.308], [7.747, 6.75, 23.239], [9.502, 8.164, 22.752], [9.465, 9.932, 19.056], [5.99, 9.862, 19.064], [9.499, 9.411, 24.34], [0.639, 1.775, 21.117], [2.5, 5.636, 22.952], [9.691, 7.27, 18.924], [4.325, 1.783, 21.123], [0.749, 6.75, 23.237], [9.653, 1.946, 18.946], [1.696, 2.863, 17.14], [2.874, 6.075, 15.24], [7.75, 8.119, 24.71], [7.749, 10.56, 24.768], [5.991, 3.142, 20.612], [7.705, 4.257, 20.933], [2.546, 7.007, 19.185], [9.5, 2.911, 22.759], [7.687, 0.535, 19.204], [9.477, 8.502, 20.602], [2.519, 3.175, 20.662], [8.0, 5.812, 17.457], [4.25, 1.5, 23.238], [2.5, 8.163, 22.754], [0.749, 5.309, 24.764], [4.249, 5.31, 24.766], [4.26, 5.765, 19.498], [0.749, 1.5, 23.24], [7.75, 2.869, 24.714], [9.378, 10.266, 15.056], [9.507, 4.717, 19.283], [7.745, 5.31, 24.767], [5.998, 5.636, 22.951], [0.716, 7.015, 21.072], [6.003, 8.164, 22.753], [0.749, 8.118, 24.708], [6.002, 0.388, 22.951], [0.75, 10.559, 24.766], [2.495, 8.373, 20.657], [9.498, 4.164, 24.343], [2.546, 4.559, 18.94], [4.236, 4.313, 20.89], [7.823, 7.044, 21.023], [7.751, 1.501, 23.242], [9.497, 5.636, 22.953], [5.268, 7.122, 14.473], [7.214, 9.575, 14.545], [6.39, 3.765, 14.519], [6.327, 5.636, 15.846], [5.989, 4.573, 19.078], [0.794, 8.42, 16.184], [2.472, 9.683, 19.016], [5.927, 7.048, 19.136], [-0.185, 4.794, 12.948], [2.484, 1.695, 19.375], [1.767, 4.66, 11.208], [3.917, 0.645, 17.41], [2.512, 9.676, 16.805], [8.092, 8.05, 16.28], [3.121, 2.757, 14.832], [0.605, 5.833, 17.248], [5.473, 1.927, 16.292], [-0.507, 7.477, 14.237], [2.388, 4.314, 16.306], [9.743, 1.674, 16.377], [3.687, 8.308, 16.806], [0.756, 9.548, 20.868], [9.61, 6.99, 16.718], [3.746, 3.459, 12.406], [0.336, 9.115, 14.027], [8.872, 2.977, 14.266]]}, "run_times": ["melt and quench of 2 cells with the learned potential PET-MAD, 64 runs (170 atoms): 2,102 to 7,234 s each on 4 vCPUs (AMD EPYC, Intel Xeon).", "r²SCAN relaxation, 128 runs (170 atoms): 391 to 4,549 s each on 16 vCPUs (AMD EPYC, Intel Xeon).", "HSE06 single point, 4 runs (170 atoms): 601 to 2,364 s each on 16 vCPUs (AMD EPYC, Intel Xeon)."]}